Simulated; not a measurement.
{"formula": "AlPO4", "space_group": "P6_3mc", "property": "infrared spectrum", "method": {"name": "r²SCAN, from the harmonic vibrations at Γ and the Born charges", "program": "dft", "known_error": "In our tests of r²SCAN on 200 measured infrared and Raman lines of 41 crystals, half of the frequencies were within 1.6% and nine in ten within 7%, soft ones worst, but no intensity was compared with a measurement."}, "notes": ["Only a few kinds of bond are examined in naming a mode's motion, so it may also stretch others.", "The lines are at their harmonic, transverse frequencies, and a negative one is imaginary. Stability away from Γ wasn't calculated. Intensities are areas, averaged over directions and for a mole of the formula as it's written. A relative one has the largest as 100, and is null where symmetry forbids the line. Brackets give the direction of the field that is absorbed. Only the main shares of the kinetic energy are given.", "The remaining notes are on the crystal's structure and ground state.", "The gap in r²SCAN is typically 20 to 30% too narrow, by our tests."], "caution": "Some of these results are doubtful; see the notes after them.", "structure": {"cell": {"a": 5.299, "c": 8.641}, "sites": [["Al", "2b", "1/3", "2/3", 0], ["P", "2b", "1/3", "2/3", 0.3753], ["O", "2b", "1/3", "2/3", 0.1996], ["O", "6c", 0.4893, 0.5107, 0.4339]], "relaxed_in": "r²SCAN", "starting_structure": "a calculated one from the Materials Project"}, "values": {"infrared_active_lines": 9, "strongest_line_cm-1": null, "as_calculated_for_the_unstable_structure": {"strongest_line_cm-1": 1154, "its_intensity_km_per_mol": 2498, "total_intensity_km_per_mol": 4961, "highest_polar_longitudinal_frequency_cm-1": 1289, "lines": [{"frequency_cm-1": -84, "symmetry": "B2", "relative_intensity": null, "raman_active": false, "kinetic_energy": "O 100%", "motion": "turns PO₄ groups"}, {"frequency_cm-1": -83, "symmetry": "A2", "relative_intensity": null, "raman_active": false, "kinetic_energy": "O 100%", "motion": "turns PO₄ groups"}, {"frequency_cm-1": -82, "symmetry": "E1 (⊥ c)", "relative_intensity": 0, "raman_active": true, "kinetic_energy": "O 100%", "motion": "turns PO₄ groups"}, {"frequency_cm-1": -39, "symmetry": "E2", "relative_intensity": null, "raman_active": true, "kinetic_energy": "O 69%, P 16%"}, {"frequency_cm-1": 197, "symmetry": "E2", "relative_intensity": null, "raman_active": true, "kinetic_energy": "O 85%", "motion": "turns PO₄ groups"}, {"frequency_cm-1": 295, "symmetry": "B1", "relative_intensity": null, "raman_active": false, "kinetic_energy": "O 74%, P 25%", "motion": "shifts PO₄ groups"}, {"frequency_cm-1": 360, "symmetry": "E2", "relative_intensity": null, "raman_active": true, "kinetic_energy": "O 93%", "motion": "bends PO₄ groups"}, {"frequency_cm-1": 385, "symmetry": "E1 (⊥ c)", "relative_intensity": 0, "raman_active": true, "kinetic_energy": "O 100%", "motion": "bends PO₄ groups"}, {"frequency_cm-1": 411, "symmetry": "E2", "relative_intensity": null, "raman_active": true, "kinetic_energy": "O 63%, Al 34%", "motion": "bends PO₄ groups"}, {"frequency_cm-1": 422, "symmetry": "A1 (∥ c)", "relative_intensity": 16, "raman_active": true, "kinetic_energy": "O 60%, Al 36%"}, {"frequency_cm-1": 424, "symmetry": "E1 (⊥ c)", "relative_intensity": 32, "raman_active": true, "kinetic_energy": "O 60%, Al 36%"}, {"frequency_cm-1": 449, "symmetry": "B1", "relative_intensity": null, "raman_active": false, "kinetic_energy": "Al 68%, O 23%"}, {"frequency_cm-1": 667, "symmetry": "B1", "relative_intensity": null, "raman_active": false, "kinetic_energy": "O 38%, P 37%, Al 24%", "motion": "bends PO₄ groups"}, {"frequency_cm-1": 704, "symmetry": "E1 (⊥ c)", "relative_intensity": 0, "raman_active": true, "kinetic_energy": "P 44%, Al 40%, O 17%"}, {"frequency_cm-1": 705, "symmetry": "A1 (∥ c)", "relative_intensity": 0, "raman_active": true, "kinetic_energy": "P 43%, Al 40%, O 17%"}, {"frequency_cm-1": 706, "symmetry": "E2", "relative_intensity": null, "raman_active": true, "kinetic_energy": "P 42%, Al 40%, O 18%"}, {"frequency_cm-1": 1154, "symmetry": "E1 (⊥ c)", "relative_intensity": 100, "raman_active": true, "kinetic_energy": "O 71%, P 27%", "motion": "stretches P–O antisymmetrically"}, {"frequency_cm-1": 1154, "symmetry": "E2", "relative_intensity": null, "raman_active": true, "kinetic_energy": "O 71%, P 27%", "motion": "stretches P–O antisymmetrically"}, {"frequency_cm-1": 1154, "symmetry": "A1 (∥ c)", "relative_intensity": 50, "raman_active": true, "kinetic_energy": "O 71%, P 27%", "motion": "stretches P–O antisymmetrically"}, {"frequency_cm-1": 1196, "symmetry": "A1 (∥ c)", "relative_intensity": 0, "raman_active": true, "kinetic_energy": "O 100%", "motion": "stretches P–O symmetrically"}, {"frequency_cm-1": 1213, "symmetry": "B1", "relative_intensity": null, "raman_active": false, "kinetic_energy": "O 93%", "motion": "stretches P–O symmetrically"}, {"frequency_cm-1": 1283, "symmetry": "B1", "relative_intensity": null, "raman_active": false, "kinetic_energy": "O 71%, P 29%", "motion": "stretches P–O antisymmetrically"}]}}, "ground_state": {"method": "r²SCAN", "program": "dft", "energy_above_hull_meV_per_atom": 25, "magnetic_order": "none"}, "notes_on_the_results": {"notes": ["By symmetry, the optical modes are 6E2, seen in Raman spectra alone; 4A1 + 5E1, seen in both Raman and infrared spectra; and A2 + 5B1 + B2, seen in neither.", "No line or strength counts as a value, since the structure is unstable.", "The Born charges, as means over directions and each element's atoms, are 2.97 for Al, 3.69 for P and −1.67 for O. A line's dipole needn't follow from the mean Born charges, since their principal values run from −3.04 to −0.97 for O.", "An imaginary frequency means that in r²SCAN the crystal would distort along that vibration. Moving the atoms along the vibration at 84i cm⁻¹ would lower the space group to P31c.", "The remaining notes are on the crystal's structure and ground state.", "The crystal lies 25 meV per atom above another structure of this formula, a measured one (COD 9010367) in space group P3_121."]}, "run_times": {"this_property": ["r²SCAN DFPT Γ-point phonons, permittivity and Born charges with their ground state (12 atoms, 75 k-points, further k-points of its own for the field's response): 19 s on 16 vCPUs (Intel Xeon)."]}}